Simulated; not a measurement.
{"formula": "FeBr3", "space_group": "R-3", "property": "one free layer's structure and bands, and the energy to peel it off the crystal", "method": {"name": "r²SCAN+U+rVV10 (U = 2.5 eV on Fe), with HSE06 for the gap that is marked so", "program": "dft", "known_error": "Layers with moments or a Hubbard U are all but untested against measurement, and in our tests of r²SCAN+rVV10 on others its exfoliation energies lay within the wide scatter of measurements for three crystals and 35% under the one measurement for a fourth, the gaps of 11 monolayers were on average a fifth narrower than tunnelling spectra give on a substrate (which itself narrows them), and the ionisation energies of three dichalcogenides were within 0.15 eV of the usual values on a substrate, so that with the narrow gaps their affinities came out 0.4 to 0.6 eV too large, while wide-gap BN's ionisation energy was 1.5 eV too small. Those tests were all without HSE06."}, "notes": ["The layer's gap and levels depend on the Hubbard U, and on the program: in our tests on three such layers, two programs' gaps differed by 0.03 to 0.5 eV.", "The layer's values leave out spin–orbit coupling.", "The free layer keeps the order of spins that it has within the crystal, though the crystal as a whole is antiferromagnetic, and no other was tried.", "The shortest contact between the crystal's layers is Br–Br.", "The layer was relaxed with about 14 Å of vacuum between its images, keeping its symmetry, and wasn't tested for distortions or unstable vibrations. Its cell is converged to about 0.3% by its stress, with any steps made between relaxations in fixed cells.", "The space group and the ground state are the bulk crystal's, as are the sizes of the errors in the later notes, though their warnings about the method hold for the layer too.", "The remaining notes are on the crystal's structure and ground state.", "In our tests on five chlorides and bromides, the gap in r²SCAN with a U was up to 1.5 eV too narrow.", "r²SCAN+U+rVV10 can choose the wrong magnetic order, or give one to a crystal that really has none."], "caution": "Some of these results are doubtful; see the notes after them.", "structure": {"free_layer": {"layer_group_in_its_standard_setting": "p-31m", "cell": {"a": 6.443, "b": 6.443, "gamma": 120.0}, "columns": ["element", "x", "y", "height_Å", "moment_within_its_sphere_μB"], "atoms": [["Fe", 0.3333, 0.6667, 0.0, 4.01], ["Fe", 0.6667, 0.3333, 0.0, 4.01], ["Br", 0.0, 0.6455, -1.472, 0.22], ["Br", 0.3545, 0.3545, -1.472, 0.22], ["Br", 0.6455, 0.0, -1.472, 0.22], ["Br", 0.0, 0.3545, 1.472, 0.22], ["Br", 0.3545, 0.0, 1.472, 0.22], ["Br", 0.6455, 0.6455, 1.472, 0.22]], "relaxed_in": "r²SCAN+U+rVV10 (U = 2.5 eV on Fe)"}, "bulk_crystal": {"cell": {"a": 6.43, "c": 18.416}, "sites": [["Fe", "6c", 0, 0, 0.1664], ["Br", "18f", 0.0009, 0.3529, 0.4202]], "relaxed_in": "r²SCAN+U+rVV10 (U = 2.5 eV on Fe)", "starting_structure": "a calculated one from the Materials Project"}}, "values": {"exfoliation_energy_meV_per_Å2": 13.4, "exfoliation_energy_meV_per_atom": 60, "layer_band_gap_eV": 1.71, "layer_gap_is_direct": false, "layer_least_direct_gap_within_one_spin_eV": 1.88, "layer_valence_top_at": "a point 0.2 of the way from Γ to K", "layer_conduction_bottom_at": "M", "layer_band_gap_hse06_eV": 2.29, "layer_ionisation_energy_eV": 7.21, "layer_electron_affinity_eV": 5.5, "layer_magnetic_order": "ferromagnetic", "layer_net_moment_μB_per_formula_unit": 5.0, "layer_thickness_between_outermost_nuclei_Å": 2.94, "layer_strain_when_freed_percent": 0.2, "layer_spacing_in_the_crystal_Å": 6.14, "shortest_contact_between_layers_Å": 3.82}, "ground_state": {"method": "r²SCAN+U+rVV10", "program": "dft", "energy_above_hull_meV_per_atom": 0, "magnetic_order": "antiferromagnetic"}, "notes_on_the_results": {"notes": ["The edges of the layer's gap belong to opposite spins.", "Where the edges lie is less sure than the gap, since other valleys may come close.", "In HSE06, by the DFT code, at the same positions and without spin–orbit coupling, the layer's gap is 2.29 eV. The crystal's gap in HSE06 is 2.27 eV."]}, "run_times": {"this_property": ["r²SCAN+U+rVV10 single point, 6 runs (16 atoms, 48 k-points, spin-polarised): 11 to 31 s each on 16 vCPUs (AMD EPYC), summing to 2.2 min.", "r²SCAN+U+rVV10 single point, 2 runs (8 atoms, 16 k-points, spin-polarised, cell with vacuum): 13 s each on 4 vCPUs (AMD EPYC).", "r²SCAN+U+rVV10 relaxation in a fixed cell, 3 runs (8 atoms, 16 k-points, spin-polarised, cell with vacuum): from 7 s to 9 s (both of those: 4 steps) on 16 vCPUs (AMD EPYC), summing to 24 s.", "r²SCAN+U+rVV10 single point with band energies, 2 runs (8 atoms, 16 k-points, spin-polarised, cell with vacuum): 11 s (bands at 18 k-points) and 15 s (bands at 40 k-points) on 16 vCPUs (AMD EPYC).", "HSE06 single point with band energies, 2 runs (spin-polarised): 35 s (8 atoms, 12 k-points, bands at 3 k-points, cell with vacuum) and 61 s (16 atoms, 25 k-points, bands at 7 k-points) on 16 vCPUs (AMD EPYC).", "Together these used 76 vCPU-minutes."]}}